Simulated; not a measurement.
{"formula": "Rb2PdP2", "space_group": "Cmcm", "property": "phonon spectrum", "method": {"name": "harmonic phonons by finite displacements in r²SCAN+rVV10", "program": "The DFT code for the forces and phonopy 4.13 for the interpolation, with our own scripts for the force constants and sums", "known_error": "In our tests of r²SCAN on insulators without moments, the highest optical frequency at Γ, without any longitudinal shift, was typically 1.3% from the measured one (91 crystals) and the entropy at 298 K 1.2% (62), with nine in ten within about 6 and 4%, but one soft polar mode was 30% too low."}, "notes": ["The force constants are from frozen waves at 6 distinct wavevectors, on a superlattice that is at least 11 Å across.", "The LO–TO splitting is from Born charges and ε∞ found by perturbation theory with r²SCAN.", "The sums over the modes are given whether or not the crystal survives to each temperature, and leave out anharmonicity and thermal expansion.", "An instability between the calculated wavevectors could be missed, as could a weak one to a uniform strain.", "The Debye temperature is that of a Debye spectrum with the same mean frequency, and can lie far from the usual one, which rests on the sound waves.", "The dispersion's lines are in the reciprocal axes of the conventional cell, and run from Γ up to the wave that doubles the primitive cell. A point with * is interpolated, which is least sure for the lowest branches, and can make a real mode imaginary. At ζ = 0 the longitudinal modes have their shift for that direction.", "Wavevectors q are in the reciprocal axes of the conventional cell. After ≡ comes the shortest equivalent one.", "The remaining notes are on the crystal's structure and ground state.", "The gap in r²SCAN+rVV10 is typically 20 to 30% too narrow, by our tests."], "values": {"has_imaginary_modes": false, "highest_frequency_cm-1": 504, "optical_frequencies_at_gamma_cm-1": [56, 58, 67, 68, 70, 71, 71, 76, 81, 84, 88, 93, 93, 93, 112, 121, 141, 214, 221, 232, 243, 244, 279, 283, 293, 454, 503], "frequencies_at_zone_boundary_cm-1": {"q = (1, 0, 0) ≡ (0, 1, 0)": [34, 38, 41, 51, 55, 57, 62, 67, 70, 72, 76, 82, 93, 93, 95, 97, 100, 100, 124, 144, 217, 224, 231, 243, 245, 278, 284, 294, 466, 503], "q = (1/2, 1/2, 0)": [35, 36, 41, 48, 54, 69, 72, 72, 74, 75, 76, 83, 88, 90, 93, 100, 102, 107, 134, 142, 223, 224, 232, 241, 243, 280, 283, 294, 456, 504], "q = (0, 0, 1/2)": [40, 40, 50, 50, 62, 62, 73, 73, 76, 76, 82, 82, 84, 84, 96, 96, 103, 103, 111, 111, 214, 214, 249, 249, 263, 263, 288, 288, 478, 478], "q = (1/2, 1/2, 1/2)": [40, 40, 57, 57, 62, 62, 67, 67, 70, 70, 78, 78, 89, 89, 94, 94, 113, 113, 118, 118, 215, 215, 247, 247, 265, 265, 286, 286, 475, 475], "q = (1, 0, 1/2) ≡ (0, 1, 1/2)": [41, 41, 53, 53, 56, 56, 59, 59, 80, 80, 83, 83, 83, 83, 94, 94, 105, 105, 115, 115, 210, 210, 249, 249, 264, 264, 286, 286, 475, 475]}, "dispersion_cm-1": {"(ζ, 0, 0)": {"ζ = 0": [0, 0, 0, 56, 58, 67, 68, 70, 71, 71, 80, 81, 88, 93, 93, 93, 94, 112, 131, 141, 221, 225, 232, 243, 244, 279, 283, 293, 454, 503], "ζ = 1/2*": [29, 33, 50, 54, 54, 63, 68, 69, 73, 77, 78, 85, 87, 90, 93, 100, 104, 106, 135, 141, 224, 224, 232, 241, 243, 279, 283, 294, 456, 504], "ζ = 1": [34, 38, 41, 51, 55, 57, 62, 67, 70, 72, 76, 82, 93, 93, 95, 97, 100, 100, 124, 144, 217, 224, 231, 243, 245, 278, 284, 294, 466, 503]}, "(0, ζ, 0)": {"ζ = 0": [0, 0, 0, 56, 58, 68, 70, 71, 71, 71, 76, 81, 84, 88, 93, 93, 93, 121, 126, 145, 214, 221, 232, 243, 244, 279, 285, 293, 467, 503], "ζ = 1/2*": [23, 23, 31, 53, 56, 65, 68, 70, 72, 73, 73, 74, 89, 91, 93, 94, 96, 119, 122, 144, 215, 223, 232, 243, 244, 279, 285, 294, 466, 503], "ζ = 1": [34, 38, 41, 51, 55, 57, 62, 67, 70, 72, 76, 82, 93, 93, 95, 97, 100, 100, 124, 144, 217, 224, 231, 243, 245, 278, 284, 294, 466, 503]}, "(0, 0, ζ)": {"ζ = 0": [0, 0, 0, 58, 59, 67, 68, 70, 71, 71, 76, 81, 84, 93, 93, 93, 103, 112, 121, 141, 214, 221, 232, 243, 244, 279, 283, 296, 454, 503], "ζ = 1/4*": [20, 31, 45, 54, 57, 57, 71, 72, 76, 77, 78, 81, 83, 87, 93, 94, 101, 110, 116, 132, 211, 219, 245, 246, 247, 275, 284, 293, 461, 495], "ζ = 1/2": [40, 40, 50, 50, 62, 62, 73, 73, 76, 76, 82, 82, 84, 84, 96, 96, 103, 103, 111, 111, 214, 214, 249, 249, 263, 263, 288, 288, 478, 478]}}, "density_of_states": {"bin_width_cm-1": 40, "percent_of_modes": [5, 32, 25, 5, 0, 8, 12, 7, 0, 0, 0, 4, 3]}, "mean_frequency_cm-1": 151, "mean_frequency_by_element_cm-1": {"Rb": 73, "Pd": 123, "P": 244}, "debye_temperature_of_the_mean_frequency_K": 290, "widest_gap_cm-1": 158, "branch_groups": [{"branches": 20, "range_cm-1": [0, 145], "kinetic_energy_percent": {"Rb": 60, "Pd": 24, "P": 16}}, {"branches": 8, "range_cm-1": [208, 296], "kinetic_energy_percent": {"P": 85, "Pd": 15}}, {"branches": 2, "range_cm-1": [454, 504], "kinetic_energy_percent": {"P": 99}}], "zero_point_energy_meV_per_atom": 28.1, "vibrational_free_energy_meV_per_atom": {"50 K": 27, "100 K": 20, "200 K": -6, "298 K": -43, "600 K": -198, "1000 K": -464}, "vibrational_entropy_J_per_K_mol_atoms": {"50 K": 7.6, "100 K": 17.6, "200 K": 31.4, "298 K": 40.4, "600 K": 57.2, "1000 K": 69.9}, "isochoric_heat_capacity_J_per_K_mol_atoms": {"50 K": 11.3, "100 K": 17.4, "200 K": 21.9, "298 K": 23.4, "600 K": 24.5, "1000 K": 24.8}, "isochoric_specific_heat_at_298_K_J_per_g_K": 0.345, "mean_on_site_force_constant_N_per_m": {"Rb": 30, "Pd": 140, "P": 138}, "rms_displacement_along_one_axis_at_298_K_Å": {"Rb": 0.156, "Pd": 0.122, "P": 0.132}, "rms_displacement_along_one_axis_at_0_K_Å": {"Rb": 0.055, "Pd": 0.044, "P": 0.058}, "rms_displacement_by_axis_at_298_K_Å": {"Rb": {"a": 0.15, "b": 0.163, "c": 0.155}, "Pd": {"a": 0.139, "b": 0.119, "c": 0.104}, "P": {"a": 0.131, "b": 0.139, "c": 0.126}}}, "structure": {"cell": {"a": 6.526, "b": 14.4, "c": 5.987}, "sites": [["Rb", "4c", 0, 0.2113, 0.25], ["Rb", "4c", 0, 0.5826, 0.25], ["Pd", "4a", 0, 0, 0], ["P", "8g", 0.1662, 0.8929, 0.25]], "relaxed_in": "r²SCAN+rVV10", "starting_structure": "a calculated one from the Materials Project"}, "ground_state": {"method": "r²SCAN+rVV10", "program": "dft", "energy_above_hull_meV_per_atom": 0, "magnetic_order": "none"}, "notes_on_the_results": {"notes": ["The optical frequencies at Γ are without the shift of the longitudinal modes, which takes none above the highest.", "The zone's boundary is listed only where a wave doubles the cell. The softest mode there has 44% of its kinetic energy on Rb, 38% on Pd and 18% on P, and moves the atoms mostly along c."]}, "run_times": {"this_property": ["r²SCAN+rVV10 single point (10 atoms, 128 k-points): 22 s on 4 vCPUs (Intel Xeon).", "r²SCAN+rVV10 single point, 47 runs: from 11 s (10 atoms, 128 k-points) to 51 s (20 atoms, 64 k-points) on 16 vCPUs (Intel Xeon), summing to 21 min.", "r²SCAN DFPT permittivity and Born charges with their ground state (10 atoms, 96 k-points, further k-points of its own for the field's response): 52 s on 16 vCPUs (Intel Xeon).", "phonopy, phonon spectrum and thermal properties from given force constants (10 atoms): 2 s on 4 vCPUs (AMD EPYC).", "phonopy, phonon density of states from given force constants (10 atoms): 2 s on 4 vCPUs (AMD EPYC).", "phonopy, phonon dispersion from given force constants (10 atoms): 2 s on 4 vCPUs (AMD EPYC).", "Together these used 5.9 vCPU-hours."]}}